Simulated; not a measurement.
{"formula": "SrPt2Zn2", "space_group": "I4/mmm", "property": "plasma frequency and Fermi velocity", "method": {"name": "r²SCAN", "program": "The DFT code and BoltzTraP2 26.3.1", "known_error": "In our tests on 28 metals, its plasma frequencies missed the measured ones by 13% in the median and were mostly too high, most of all in the magnets Fe and FeSn, at 1.7 and 2.6 times the measured."}, "notes": ["BoltzTraP2 interpolated the bands from 525 irreducible k-points. The sums over the Fermi surface are at 300 K, without spin–orbit coupling. The plasma frequency is Drude's, unscreened. All electrons are taken to have one mean free path λ, which isn't calculated. Correlations that make electrons heavier are left out.", "The remaining notes are on the crystal's structure and ground state.", "Another structure of this formula, one from OQMD in space group I4/mmm too but with its atoms arranged differently, lies 58 meV per atom below the crystal."], "structure": {"cell": {"a": 4.296, "c": 10.38}, "sites": [["Sr", "2a", 0, 0, 0], ["Pt", "4d", 0, 0.5, 0.25], ["Zn", "4e", 0, 0, 0.3782]], "relaxed_in": "r²SCAN", "starting_structure": "a calculated one from the Alexandria database"}, "values": {"plasma_frequency_eV": 3.83, "rms_fermi_velocity_1e5_m_per_s": 5.62, "resistivity_times_mean_free_path_1e-16_ohm_m2": 23.3, "lowest_plasma_frequency_eV": 3.73, "highest_plasma_frequency_eV": 3.88, "resistivity_times_mean_free_path_along_best_axis_1e-16_ohm_m2": 20.5, "resistivity_times_mean_free_path_along_worst_axis_1e-16_ohm_m2": 24.9}, "ground_state": {"method": "r²SCAN", "program": "dft", "energy_above_hull_meV_per_atom": 72, "magnetic_order": "none"}, "notes_on_the_results": {"notes": ["The plasma frequency is 3.88 eV in the ab plane and 3.73 along c, with a root mean square of 3.83. On their own k-mesh, these sums have 0.34 states per eV and atom at the Fermi level.", "The resistivity times λ is 24.9 × 10⁻¹⁶ Ω m² in the ab plane and 20.5 along c, with a harmonic mean of 23.3."]}, "run_times": {"this_property": ["r²SCAN single point with band energies, 4 runs (5 atoms, 512 k-points): from 13 s (bands at 89 k-points) to 20 s (bands at 320 k-points) on 4 vCPUs (AMD EPYC), summing to 68 s.", "r²SCAN single point with band energies (5 atoms, 512 k-points, bands at 525 k-points): 8 s on 16 vCPUs (AMD EPYC).", "BoltzTraP2, band interpolation and Boltzmann transport, 3 runs (5 atoms, 5 bands): from 12 s (89 irreducible k-points) to 14 s (525 irreducible k-points) on 4 vCPUs (AMD EPYC), summing to 39 s.", "Together these used 9.3 vCPU-minutes."]}}